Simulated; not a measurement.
{"formula": "Co3FeSe4", "space_group": "Cm", "property": "piezoelectric response", "method": {"name": "r²SCAN+U (U = 2.3 eV on Co and 2.5 eV on Fe), from the Berry phases and stresses of strained cells, the Born charges and the vibrations at Γ, at 0 K, with those charges from Berry phases, and with the electronic permittivity in HSE06, in its magnetic order and averaged over that order's domains", "program": "dft", "known_error": "In our tests of r²SCAN on three crystals like wurtzite, d₃₃ was 2 to 20% from the measured one, and a soft crystal's coefficients, or those whose electrons' and atoms' parts largely cancel, can be much further off; none of those tests was on a magnet or was in r²SCAN+U."}, "notes": ["The coefficients are the independent ones of one structural domain, in Voigt's notation, with x along a and y in the plane of a and b. e is for a held strain, and d for a free crystal. Both change sign in the inverted crystal.", "HSE06, or a U, can also open a gap in a crystal that is really a metal, and an insulator's response then doesn't apply to it.", "The remaining notes are on the crystal's structure and ground state.", "r²SCAN can give a metal moments that are too large, or that the real one lacks, and can choose the wrong order."], "caution": "Some of these results are doubtful; see the notes after them.", "values": {"largest_longitudinal_e_C_per_m2": 0.3, "largest_longitudinal_d_pC_per_N": 6.4, "largest_shear_d_pC_per_N": 11.9, "size_of_hydrostatic_d_pC_per_N": 3.1, "largest_longitudinal_g_mV_m_per_N": 77.0, "largest_thickness_coupling_k2_percent": 1.8, "largest_shear_thickness_coupling_k2_percent": 3.7, "largest_clamped_film_e31f_C_per_m2": 0.23, "largest_harvesting_figure_GPa": 0.66, "e_C_per_m2": {"e15": -0.24, "e24": 0.19, "e31": -0.2, "e32": 0.07, "e33": -0.14}, "d_pC_per_N": {"d15": -11.9, "d24": 9.0, "d31": -3.2, "d32": 2.7, "d33": -2.6}, "elastic_constants_GPa": {"C11": 60.2, "C12": 15.6, "C13": 19.7, "C22": 61.0, "C23": 19.2, "C33": 49.7, "C44": 21.0, "C55": 20.6, "C66": 18.3}}, "structure": {"cell": {"a": 7.896, "b": 7.897, "c": 5.4, "beta": 91.39}, "sites": [["Co", "2a", 0, 0, 0], ["Co", "4b", 0.2312, 0.2527, 0.4992], ["Fe", "2a", 0.9783, 0, 0.5001], ["Se", "2a", 0.2404, 0, 0.747], ["Se", "2a", 0.7342, 0, 0.7578], ["Se", "4b", 0.4784, 0.2474, 0.2461]], "relaxed_in": "r²SCAN", "starting_structure": "a calculated one from the Alexandria database"}, "ground_state": {"method": "r²SCAN", "program": "dft", "energy_above_hull_meV_per_atom": 39, "magnetic_order": "ferrimagnetic", "kind_of_order_is_decided_in_this_method": false}, "notes_on_the_results": {"notes": ["Those differ slightly, which adds to the error of any difference between the runs, and can by itself fail a check.", "In r²SCAN the gap is under 0.3 eV, so the crystal was relaxed again in r²SCAN+U, with a U of 2.3 eV on Co and 2.5 eV on Fe. These results are for that crystal, and the structure that is given is the one from which it began. The new cell is 9.8% larger, with the space group Cmm2, and its gap on the k-mesh is 1.24 eV. Any axes, sites and symmetries in these results are that group's.", "Perturbation theory here doesn't take r²SCAN with spin, so the electronic permittivity, on which k² and g rest in part, is HSE06's. The field's k-mesh was a little too coarse. So HSE06's response is corrected by half of the change that PBEsol+U shows from that mesh to a converged one, since HSE06's electronic permittivity changed by about that share in our tests. Uncorrected, the mean electronic permittivity is 6.83. In our tests HSE06's electronic permittivity was 5% below the measured one in MnO, and 7 to 25% below PBEsol+U's in four oxides.", "The longitudinal e is largest in size along (x, y, z) = (0.76, 0.00, 0.65), at −0.30 C/m². Of that, −0.63 comes from the electrons with the atoms held, and +0.33 from the atoms' shifts, to which the vibration at 229 cm⁻¹ (61% Co and 36% Se, by kinetic energy) gives +0.28.", "A plate's most nearly longitudinal thickness vibration has a coupling k² of up to 1.8%, with the plate's normal along (x, y, z) = (0.75, 0.00, 0.66). Along it, the static permittivity with the cell held is 9.2, and the stiffness against stretching is 59 GPa. A shear thickness vibration's k² is up to 3.7%, with the normal along a. Its motion is along (x, y, z) = (0.00, 0.00, 1.00), with an e of 0.24 C/m² in size and a stiffness at zero field of 20.6 GPa. The static permittivity along that normal is 8.6.", "In a film that its substrate holds in the plane, the transverse coefficient e₃₁,f, which is the charge on its faces for a stretch in the plane, is up to 0.23 C/m² in size, with the film's normal along (x, y, z) = (0.25, 0.83, 0.49). With that normal, e₃₁,f is −0.23 C/m² for a stretch along (x, y, z) = (0.38, −0.55, 0.74), against −0.07 for one across that. Of the −0.23, −0.49 comes from the electrons with the atoms held, and +0.26 from the atoms' shifts, to which the vibration at 224 cm⁻¹ (61% Co and 38% Se, by kinetic energy) gives +0.28. The harvesting figure e₃₁,f²/ε is up to 0.66 GPa, with the normal along (x, y, z) = (0.28, 0.84, 0.46), where the film's relative permittivity is 9.1.", "In size, the largest longitudinal d is 6.4 pC/N, along (x, y, z) = (0.77, 0.00, 0.64). The largest voltage coefficient g of a plate with electrodes on its faces, which is d over the free crystal's permittivity, both along its normal, is 77.0 mV m/N, along (x, y, z) = (0.79, 0.00, 0.62). The largest shear coefficient of any cut is 11.9 pC/N in size, with the field along a, and the shear in a plane that contains the field. The hydrostatic coefficient, which is the polarisation that an equal pressure on all sides gives, is 3.1 pC/N in size. For a field along the polar axis, in whichever sense gives the larger result, the least of the three principal strain coefficients is −2.7 pC/N.", "In r²SCAN+U the crystal relaxed again into space group Cmm2, with a volume 10% larger than the given structure's. So the given structure's own values may differ.", "The crystal has no gap in r²SCAN, and a separate run found one of 1.42 eV in HSE06.", "For comparison, the crystal was relaxed again and calculated wholly in PBEsol, with a U of 3.32 eV on Co and 3.5 eV on Fe. Against the new cell's, its volume there is 8.2% smaller. Its gap on the k-mesh is then 0.49 eV. That gives a largest longitudinal e of 0.48 C/m² and d of 10.3 pC/N. That relaxation, and any run in PBEsol with phonons or Berry phases, count in this record's times, but not in its values.", "The remaining notes are on the crystal's structure and ground state.", "The crystal's relaxation began in space group P-43m with 8 atoms in the primitive cell, and didn't keep that symmetry.", "The magnetic order is undecided, since the lowest states are too close to rank with confidence.", "The ground state's bands, in r²SCAN, touch or overlap only slightly, and that functional can close a real gap."]}, "run_times": {"this_property": ["r²SCAN+U single point, 4 runs (8 atoms, spin-polarised): from 16 s (30 k-points, light settings) to 47 s (48 k-points) on 4 vCPUs (Intel Xeon), summing to 1.9 min.", "r²SCAN+U search for the lowest filling of the orbitals, 2 runs (8 atoms, 16 k-points, spin-polarised, light settings): 53 s to 3.7 min each on 4 vCPUs (Intel Xeon).", "r²SCAN+U relaxation, 3 runs (8 atoms, spin-polarised): from 32 s (96 k-points, 4 steps) to 42 s (108 k-points, 7 steps) on 16 vCPUs (Intel Xeon), summing to 1.9 min.", "r²SCAN+U single point with band energies, 3 runs (8 atoms, 200 k-points, spin-polarised): from 23 s (bands at 16 k-points) to 42 s (bands at 107 k-points) on 16 vCPUs (Intel Xeon), summing to 91 s.", "r²SCAN+U finite-difference Γ-point phonons with their ground state (8 atoms, 96 k-points, spin-polarised): 26 min on 16 vCPUs (Intel Xeon).", "r²SCAN+U single point with Berry-phase polarisation (8 atoms, 5×5×5 k-mesh, spin-polarised): 3.9 min on 4 vCPUs (Intel Xeon).", "r²SCAN+U single point with Berry-phase polarisation, 11 runs (8 atoms, spin-polarised): from 69 s to 4.3 min (both of those: 6×6×6 k-mesh) on 16 vCPUs, summing to 26 min.", "r²SCAN+U single point with Berry-phase polarisation, 16 runs (8 atoms, spin-polarised): from 20 s (5×5×5 k-mesh) to 94 s (6×6×6 k-mesh) on 16 vCPUs, summing to 13 min.", "r²SCAN+U single point with Berry-phase polarisation, 10 runs (8 atoms, spin-polarised): from 84 s (5×5×5 k-mesh) to 2.0 min (6×6×6 k-mesh) on 4 vCPUs (Intel Xeon), summing to 15 min.", "HSE06 single point (8 atoms, 30 k-points, spin-polarised): 18 min on 16 vCPUs (Intel Xeon).", "HSE06 DFPT permittivity and Born charges with their ground state (8 atoms, 30 k-points, spin-polarised): 1.8 h on 32 vCPUs (Intel Xeon).", "PBEsol+U single point, 8 runs (8 atoms, spin-polarised): from 10 s (32 k-points, light settings) to 74 s (256 k-points) on 4 vCPUs (Intel Xeon), summing to 3.9 min.", "PBEsol+U search for the lowest filling of the orbitals, 3 runs (8 atoms, 16 k-points, spin-polarised, light settings): 13 to 40 s each on 4 vCPUs (Intel Xeon), summing to 67 s.", "PBEsol+U single point with band energies, 2 runs (8 atoms, spin-polarised): 23 s (200 k-points, bands at 188 k-points) and 32 s (240 k-points, bands at 205 k-points) on 16 vCPUs.", "PBEsol+U single point with band energies, 4 runs (8 atoms, spin-polarised): from 56 s (240 k-points, bands at 6 k-points) to 85 s (200 k-points, bands at 15 k-points) on 4 vCPUs (Intel Xeon), summing to 4.7 min.", "PBEsol+U DFPT permittivity and Born charges with their ground state, 2 runs (8 atoms, spin-polarised): 3.2 min (30 k-points) and 7.4 min (128 k-points, 360-point k-mesh for the field's response in a reduced basis) on 16 vCPUs (Intel Xeon).", "PBEsol+U relaxation, 2 runs (8 atoms, spin-polarised): 30 s (96 k-points, 8 steps) and 40 s (240 k-points, 2 steps) on 16 vCPUs (Intel Xeon).", "PBEsol+U DFPT Γ-point phonons, permittivity and Born charges with their ground state (8 atoms, 128 k-points, 360-point k-mesh for the field's response in a reduced basis, spin-polarised): 37 min on 16 vCPUs (Intel Xeon).", "PBEsol+U single point with Berry-phase polarisation, 3 runs (8 atoms, 6×6×6 k-mesh, spin-polarised): 3.5 to 5.4 min each on 4 vCPUs (Intel Xeon), summing to 14 min.", "PBEsol+U single point with Berry-phase polarisation, 2 runs (8 atoms, 6×6×6 k-mesh, spin-polarised): 2.2 to 2.9 min each on 16 vCPUs (Intel Xeon).", "PBEsol+U single point with Berry-phase polarisation, 2 runs (8 atoms, 6×6×6 k-mesh, spin-polarised): 38 to 64 s each on 4 vCPUs (Intel Xeon).", "PBEsol+U single point with Berry-phase polarisation, 2 runs (8 atoms, 6×6×6 k-mesh, spin-polarised): 41 to 43 s each on 16 vCPUs (Intel Xeon).", "Together these used 98 vCPU-hours."]}}